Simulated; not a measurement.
{"formula": "CsNaZrSe3", "space_group": "Cmcm", "property": "electric field gradients and quadrupole couplings", "method": {"name": "r²SCAN+rVV10", "program": "dft", "known_error": "In our tests on 74 crystals, 83 quadrupole couplings of various elements lay typically 10% from the measured ones, and within 25% four times in five, though small ones can be far off."}, "notes": ["The gradients are for atoms at rest. Vzz is the tensor's principal value of largest size. A coupling is the size of eQVzz/h, for the isotope's tabulated quadrupole moment Q (Stone, IAEA, INDC(NDS)-0833, 2021). A site's number counts its element's sites in the structure's order.", "The remaining notes are on the crystal's structure and ground state.", "The gap in r²SCAN+rVV10 is typically 20 to 30% too narrow, by our tests."], "caution": "Some of these results are doubtful; see the notes after them.", "structure": {"cell": {"a": 7.604, "b": 13.84, "c": 7.332}, "sites": [["Cs", "4c", 0, 0.2409, 0.25], ["Na", "4c", 0, 0.9319, 0.25], ["Zr", "4c", 0, 0.5533, 0.25], ["Se", "4c", 0, 0.7306, 0.25], ["Se", "8e", 0.2653, 0, 0]], "relaxed_in": "r²SCAN+rVV10", "starting_structure": "a calculated one from the Alexandria database"}, "values": {"sites": {"Cs": {"Vzz_1e21_V_per_m2": 8.03, "asymmetry": 0.24, "isotope": "133Cs", "quadrupole_coupling_size_MHz": 0.666, "highest_NQR_line_MHz": 0.142}, "Na": {"Vzz_1e21_V_per_m2": 0.24, "asymmetry": 0.47, "Vzz_axis": "along b (towards a neighbouring Se)", "isotope": "23Na", "quadrupole_coupling_size_MHz": 0.596, "highest_NQR_line_MHz": 0.309}, "Zr": {"Vzz_1e21_V_per_m2": 3.8, "asymmetry": 0.36, "isotope": "91Zr", "quadrupole_coupling_size_MHz": 16.2, "highest_NQR_line_MHz": 4.74}, "Se1": {"Vzz_1e21_V_per_m2": 1.32, "asymmetry": 0.98}, "Se2": {"Vzz_1e21_V_per_m2": 2.05, "asymmetry": 0.97}}}, "ground_state": {"method": "r²SCAN+rVV10", "program": "dft", "energy_above_hull_meV_per_atom": 40, "magnetic_order": "none"}, "notes_on_the_results": {"notes": ["Where the asymmetry is near 1, Vzz's sign and axis say little."]}, "run_times": {"this_property": ["r²SCAN+rVV10 single point with electric field gradients (12 atoms, 5×5×5 k-mesh): 45 s on 4 vCPUs (Intel Xeon)."]}}